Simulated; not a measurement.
{"material": "amorphous SiO₂/largely crystalline HfO₂ with an oxide layer of 75% Sr and 25% Ge", "family": "dipole layers between amorphous silica and largely crystalline hafnia", "design": {"dopant": "Ge", "codopant": "Sr", "share": 75}, "added_cations_1e14_per_cm2": {"Ge": 1.81, "Sr": 5.44}, "method": "Learned potentials made this structure. NEP89 quenched the two films, and PET-MAD relaxed them, and then, with every mass set to 25 u, melted the middle of the stack at 5000 K, held it at 3200 K for 4.5 ps, cooled it to 1400 K in 9 ps and then to 100 K, and relaxed it. r²SCAN at 500 eV (PAW, Γ point, dipole correction) then relaxed it for up to 12 steps, towards 0.12 eV/Å. Atoms tagged 0 stayed where the potentials put them, and those tagged 2 moved as one body. The undoped stacks' and crystalline oxides' values were calculated beforehand in the DFT code, with the same PAW files. A threshold shift is the vacuum step of a blank, which is the same stack with a layer of HfO₂, less this stack's.", "check_against_measurements": "This method missed its check: for six elements, differences between mean shifts were 0.32 V off, where 0.25 was allowed and predicting no change gives 0.44. That supports a large change's direction, and not its size. The other quantities are unchecked. No measured shift was compared for Ge. Measured with Sr alone, in other stacks: the most negative of five caps of unknown dose (Kirsch et al., Applied Physics Letters, 2008), whose shifts were 0.25 to 0.6 V in size (Sivasubramani et al., VLSI Symposium 2007).", "limits": "There is no silicon channel, gate metal or fixed charge, and the layer was put at the interface by hand. The potentials have no explicit long-range electrostatics. PET-MAD's energies favour large dipoles more than r²SCAN's do, so it probably exaggerates differences between layers. The slab's free faces can set its gap. The melt's height is fixed by an assumed volume for each oxide, which the added thickness mostly repeats.", "note": "This is one small glass. Its step scatters from glass to glass by 0.6 to 1.2 V, depending on the layer, so only the mean of many is a prediction. A state's shares are as the DFT code divides it among the atoms, and another division would give other shares.", "zero_of_the_shifts": "The blank only adds HfO₂ to HfO₂, which should shift nothing, yet its vacuum step lies 0.26 ± 0.05 V from that of the stack with no layer, for an unknown cause. So the zero of these shifts is unsure by about that much, and those from the blank were mostly more negative than the measured ones.", "threshold_shift_of_all_cells_V": {"mean": -0.923, "standard_error": 0.083, "cells": 128, "mean_from_the_stack_with_no_layer": -0.659}, "r2SCAN": {"vacuum_step_hafnia_less_silica_eV": -0.223, "slab_gap_eV": 4.199, "highest_filled_state_shares": {"O": 0.95, "Si": 0.0, "Hf": 0.05, "Sr": 0.0, "Ge": 0.0}, "lowest_empty_state_shares": {"O": 0.63, "Si": 0.11, "Hf": 0.13, "Sr": 0.1, "Ge": 0.03}, "threshold_shift_V": -1.239, "largest_force_left_eV_per_angstrom": 0.732, "dopants": {"Ge": {"effective_coordination_number": 3.91, "oxygen_bond_angstrom": 1.746, "share_of_its_oxygens_on_Si": 0.25, "share_of_its_oxygens_on_Hf": 1.0}, "Sr": {"effective_coordination_number": 5.1, "oxygen_bond_angstrom": 2.542, "share_of_its_oxygens_on_Si": 0.59, "share_of_its_oxygens_on_Hf": 0.53}}, "Si_O_Si_bridges": 39, "oxygens_on_one_Si": 18, "O_O_bonds": 0}, "structure_from_the_learned_potentials": {"cell_angstrom": [10.5, 10.5, 29.0], "elements": "O Si O O O O O O O O O O O Si Si Si O O Si Si O O O O Si Si O Si Si O Si O Si O O O O Si O Si Si O O O Si O O O O O Si O O O O O O O Si O Si O Si O O Si Si Si Si O O O Hf O O Hf Hf O O O O O O O O O O O O Hf O O O Hf O Hf O O O O O O Hf O Hf O O Hf Hf Hf O O Hf O O O Hf Hf O O O O Hf O Hf Hf O Hf O Hf O Hf O O Hf Hf O O O Hf O O O Hf O O Sr O O Sr O O Ge Sr Sr Sr O O Sr O Ge O", "tags": "011001110001000011001101111100011001001110000010100101100001111000110011111211222221112122211112112122211122112122221122112121221122211222111212111111111111111111", "positions_angstrom": [[9.02, 7.674, 6.042], [6.604, 9.481, 14.443], [1.079, 6.016, 10.516], [6.569, 7.898, 8.652], [5.704, 0.952, 7.694], [3.725, 1.716, 13.766], [5.42, 8.474, 11.203], [2.702, 1.915, 9.562], [7.184, 9.766, 6.104], [5.627, 4.313, 5.476], [6.888, 3.154, 7.36], [10.254, 4.157, 15.193], [9.786, 10.264, 6.002], [10.114, 6.482, 6.38], [3.222, 9.884, 6.322], [6.782, 3.162, 5.732], [6.149, 7.966, 14.947], [5.09, 6.443, 12.849], [4.653, 4.762, 6.742], [9.652, 3.538, 6.016], [3.474, 6.922, 10.657], [3.053, 9.662, 13.087], [3.261, 10.345, 7.874], [5.305, 2.742, 9.734], [4.897, 6.983, 11.373], [2.455, 6.059, 9.757], [1.763, 9.944, 10.101], [1.477, 9.251, 17.381], [9.175, 4.836, 8.638], [6.327, 1.685, 5.242], [5.993, 0.391, 6.17], [7.14, 10.074, 10.216], [4.33, 3.12, 13.19], [0.166, 2.249, 5.875], [3.303, 5.57, 6.317], [8.177, 7.34, 16.778], [5.41, 5.811, 7.707], [2.508, 6.942, 6.734], [5.167, 0.447, 11.943], [7.024, 3.355, 14.324], [7.739, 8.771, 9.403], [2.224, 7.022, 8.326], [3.272, 8.268, 6.242], [9.987, 6.098, 7.972], [8.67, 9.215, 6.532], [1.891, 0.118, 5.701], [8.571, 7.858, 10.407], [4.352, 3.371, 7.578], [8.464, 3.142, 13.571], [10.084, 5.055, 5.57], [0.534, 0.724, 6.404], [9.539, 4.329, 10.098], [1.067, 7.062, 6.022], [3.647, 3.299, 11.691], [5.861, 6.026, 10.432], [8.748, 9.251, 8.154], [8.274, 3.358, 5.16], [9.363, 3.619, 7.6], [5.638, 2.512, 8.167], [6.94, 4.934, 14.762], [6.242, 9.803, 11.552], [6.877, 2.342, 15.562], [9.911, 2.802, 14.278], [4.597, 10.316, 5.602], [0.81, 0.624, 8.034], [6.348, 6.304, 8.907], [3.729, 3.1, 10.059], [4.182, 0.21, 13.26], [2.168, 0.381, 8.924], [7.698, 5.417, 8.902], [7.121, 9.498, 12.899], [3.059, 4.529, 9.541], [9.028, 1.493, 19.947], [9.622, 4.729, 17.626], [8.242, 10.279, 18.522], [2.014, 0.805, 23.407], [2.916, 4.243, 18.778], [1.96, 4.674, 16.938], [3.763, 7.203, 23.838], [3.763, 10.01, 23.779], [7.262, 10.012, 23.787], [7.265, 1.954, 23.837], [3.763, 4.761, 23.784], [1.769, 2.36, 18.244], [5.81, 8.842, 17.8], [3.86, 8.456, 20.266], [9.003, 4.808, 21.831], [2.015, 9.944, 16.06], [9.012, 7.529, 22.023], [9.012, 0.807, 23.409], [5.512, 10.056, 21.826], [5.488, 6.231, 16.765], [10.325, 3.231, 20.183], [6.018, 10.036, 19.474], [0.294, 8.264, 20.165], [2.014, 6.055, 23.411], [5.955, 3.074, 13.099], [1.06, 5.685, 19.443], [9.002, 10.056, 21.825], [4.291, 0.738, 19.56], [7.261, 4.763, 23.792], [5.512, 4.807, 21.83], [5.514, 0.806, 23.411], [6.168, 1.207, 17.874], [9.132, 8.477, 19.016], [0.247, 0.619, 20.044], [3.763, 1.951, 23.837], [0.264, 3.392, 22.311], [9.148, 5.982, 15.51], [2.244, 7.465, 19.711], [2.011, 4.803, 21.829], [4.582, 3.476, 17.983], [3.765, 8.641, 22.308], [2.014, 2.277, 22.02], [5.513, 7.528, 22.026], [2.011, 10.052, 21.824], [2.167, 1.009, 19.854], [9.708, 5.093, 19.627], [0.261, 10.011, 23.777], [0.264, 7.203, 23.837], [3.628, 3.068, 20.269], [9.142, 2.151, 18.023], [0.264, 8.64, 22.307], [3.611, 5.973, 19.325], [7.263, 3.397, 22.314], [0.134, 3.155, 17.068], [7.265, 7.205, 23.84], [3.764, 3.392, 22.311], [7.157, 3.64, 20.099], [4.961, 5.94, 14.789], [0.265, 1.952, 23.836], [9.012, 6.058, 23.414], [5.516, 2.279, 22.025], [10.401, 8.998, 17.516], [7.897, 1.024, 16.796], [5.514, 6.056, 23.415], [9.013, 2.28, 22.023], [0.262, 4.762, 23.782], [7.22, 8.594, 20.221], [5.57, 2.493, 19.508], [8.495, 6.601, 19.311], [2.013, 7.526, 22.022], [3.116, 6.755, 15.145], [7.263, 8.646, 22.311], [4.014, 4.232, 14.303], [0.447, 6.846, 15.708], [0.309, 8.202, 9.603], [9.101, 6.63, 13.761], [7.682, 10.016, 15.489], [4.097, 1.316, 16.513], [9.77, 1.809, 15.613], [7.027, 1.093, 20.3], [1.958, 6.331, 16.368], [5.985, 6.29, 19.781], [0.887, 3.402, 11.133], [1.301, 8.696, 14.149], [2.158, 7.654, 17.601], [2.169, 9.862, 18.715], [8.239, 5.798, 11.749], [5.226, 10.365, 14.525], [6.468, 7.671, 16.724], [0.464, 2.453, 13.179]]}, "structure_after_r2SCAN": {"cell_angstrom": [10.5, 10.5, 29.0], "elements": "O Si O O O O O O O O O O O Si Si Si O O Si Si O O O O Si Si O Si Si O Si O Si O O O O Si O Si Si O O O Si O O O O O Si O O O O O O O Si O Si O Si O O Si Si Si Si O O O Hf O O Hf Hf O O O O O O O O O O O O Hf O O O Hf O Hf O O O O O O Hf O Hf O O Hf Hf Hf O O Hf O O O Hf Hf O O O O Hf O Hf Hf O Hf O Hf O Hf O O Hf Hf O O O Hf O O O Hf O O Sr O O Sr O O Ge Sr Sr Sr O O Sr O Ge O", "tags": "011001110001000011001101111100011001001110000010100101100001111000110011111211222221112122211112112122211122112122221122112121221122211222111212111111111111111111", "positions_angstrom": [[9.02, 7.674, 6.042], [6.52, 9.648, 14.274], [1.104, 5.874, 10.47], [6.569, 7.898, 8.652], [5.704, 0.952, 7.694], [3.754, 1.863, 13.639], [5.343, 8.5, 11.154], [2.704, 1.93, 9.551], [7.184, 9.766, 6.104], [5.627, 4.313, 5.476], [6.888, 3.154, 7.36], [10.365, 4.216, 14.938], [9.786, 10.264, 6.002], [10.114, 6.482, 6.38], [3.222, 9.884, 6.322], [6.782, 3.162, 5.732], [6.252, 8.103, 14.777], [5.164, 6.452, 12.787], [4.653, 4.762, 6.742], [9.652, 3.538, 6.016], [3.423, 6.908, 10.663], [2.68, 9.989, 13.059], [3.261, 10.345, 7.874], [5.316, 2.748, 9.73], [4.865, 6.997, 11.343], [2.468, 6.028, 9.71], [1.766, 9.961, 10.112], [1.593, 9.699, 17.173], [9.175, 4.836, 8.638], [6.327, 1.685, 5.242], [5.993, 0.391, 6.17], [7.049, 10.11, 10.103], [4.406, 3.244, 13.081], [0.166, 2.249, 5.875], [3.303, 5.57, 6.317], [8.483, 7.664, 16.356], [5.41, 5.811, 7.707], [2.508, 6.942, 6.734], [4.947, 0.454, 11.766], [7.087, 3.465, 14.071], [7.73, 8.789, 9.386], [2.224, 7.022, 8.326], [3.272, 8.268, 6.242], [9.987, 6.098, 7.972], [8.67, 9.215, 6.532], [1.891, 0.118, 5.701], [8.511, 7.895, 10.439], [4.352, 3.371, 7.578], [8.538, 3.143, 13.363], [10.084, 5.055, 5.57], [0.534, 0.724, 6.404], [9.517, 4.307, 10.096], [1.067, 7.062, 6.022], [3.634, 3.438, 11.628], [5.8, 6.019, 10.391], [8.748, 9.251, 8.154], [8.274, 3.358, 5.16], [9.363, 3.619, 7.6], [5.638, 2.512, 8.167], [7.107, 5.045, 14.426], [6.108, 9.881, 11.415], [6.817, 2.524, 15.33], [9.938, 2.815, 14.151], [4.597, 10.316, 5.602], [0.81, 0.624, 8.034], [6.348, 6.304, 8.907], [3.735, 3.126, 10.013], [3.992, 0.308, 13.127], [2.168, 0.381, 8.924], [7.698, 5.417, 8.902], [7.049, 9.712, 12.737], [3.114, 4.543, 9.432], [9.013, 1.899, 19.666], [9.768, 5.133, 17.323], [8.454, 10.689, 18.234], [2.124, 1.216, 23.104], [3.046, 4.643, 18.432], [1.969, 5.096, 16.7], [3.873, 7.614, 23.536], [3.873, 10.421, 23.477], [7.372, 10.423, 23.484], [7.374, 2.365, 23.535], [3.873, 5.172, 23.482], [1.863, 2.75, 17.988], [6.072, 8.976, 17.626], [4.094, 8.869, 19.924], [9.113, 5.218, 21.528], [2.13, 10.61, 15.989], [9.122, 7.94, 21.721], [9.122, 1.218, 23.107], [5.622, 10.466, 21.523], [5.94, 6.335, 16.665], [10.389, 3.664, 19.81], [5.88, 10.282, 19.265], [0.368, 8.681, 19.873], [2.123, 6.466, 23.109], [6.019, 3.192, 12.837], [1.126, 6.194, 19.195], [9.112, 10.467, 21.523], [4.28, 1.15, 19.41], [7.371, 5.174, 23.49], [5.622, 5.218, 21.528], [5.624, 1.217, 23.108], [6.106, 1.381, 17.636], [9.232, 8.877, 18.733], [0.277, 1.066, 19.741], [3.873, 2.362, 23.534], [0.374, 3.803, 22.009], [9.437, 6.235, 15.216], [2.364, 7.92, 19.393], [2.121, 5.214, 21.526], [4.686, 3.822, 17.671], [3.875, 9.052, 22.006], [2.124, 2.688, 21.717], [5.623, 7.939, 21.723], [2.12, 10.463, 21.522], [2.199, 1.401, 19.635], [9.81, 5.548, 19.339], [0.371, 10.422, 23.474], [0.374, 7.614, 23.534], [3.762, 3.56, 19.977], [9.012, 2.615, 17.747], [0.374, 9.051, 22.005], [3.681, 6.414, 18.932], [7.373, 3.808, 22.012], [0.157, 3.441, 16.936], [7.375, 7.616, 23.537], [3.874, 3.803, 22.008], [7.29, 3.9, 19.836], [5.179, 6.022, 14.747], [0.375, 2.363, 23.534], [9.122, 6.468, 23.112], [5.626, 2.69, 21.723], [10.515, 9.424, 17.165], [7.874, 1.259, 16.616], [5.624, 6.467, 23.113], [9.123, 2.691, 21.721], [0.372, 5.172, 23.48], [7.35, 9.026, 19.946], [5.644, 2.811, 19.252], [8.539, 7.006, 18.948], [2.123, 7.937, 21.719], [3.486, 6.907, 15.155], [7.373, 9.057, 22.009], [4.182, 4.276, 14.288], [0.652, 7.211, 15.231], [0.343, 8.135, 10.045], [9.183, 6.72, 13.447], [7.611, 10.269, 15.265], [4.115, 1.799, 16.206], [9.782, 1.864, 15.487], [7.032, 1.369, 19.952], [2.075, 6.749, 16.078], [6.046, 6.708, 19.452], [0.88, 3.427, 11.147], [0.63, 10.197, 14.204], [2.243, 8.103, 17.278], [2.224, 10.142, 18.602], [8.056, 5.69, 11.738], [5.07, 10.377, 14.326], [6.768, 7.855, 16.516], [0.437, 2.111, 13.12]]}, "run_times": ["melt and quench of 2 cells with the learned potential PET-MAD, 64 runs (162 atoms): 2,434 to 6,188 s each on 4 vCPUs (AMD EPYC, Intel Xeon).", "r²SCAN relaxation, 128 runs (162 atoms): 106 to 1,242 s each on 16 vCPUs (AMD EPYC, Intel Xeon).", "HSE06 single point, 4 runs (162 atoms): 413 to 866 s each on 16 vCPUs (AMD EPYC, Intel Xeon)."]}